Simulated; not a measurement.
{"formula": "CaRuSi2", "space_group": "P2_1/m", "property": "electric field gradients and quadrupole couplings", "method": {"name": "r²SCAN", "program": "dft", "known_error": "In our tests on 74 crystals, 83 quadrupole couplings of various elements lay typically 10% from the measured ones, and within 25% four times in five, though small ones can be far off."}, "notes": ["The gradients are for atoms at rest. Vzz is the tensor's principal value of largest size. A coupling is the size of eQVzz/h, for the isotope's tabulated quadrupole moment Q (Stone, IAEA, INDC(NDS)-0833, 2021). A site's number counts its element's sites in the structure's order."], "caution": "Some of these results are doubtful; see the notes after them.", "structure": {"cell": {"a": 4.527, "b": 3.946, "c": 8.269, "beta": 102.19}, "sites": [["Ca", "2e", 0.0758, 0.25, 0.1975], ["Ru", "2e", 0.381, 0.25, 0.6145], ["Si", "2e", 0.4711, 0.25, 0.9095], ["Si", "2e", 0.8333, 0.25, 0.5105]], "relaxed_in": "r²SCAN", "starting_structure": "a calculated one from the Open Quantum Materials Database"}, "values": {"sites": {"Ca": {"Vzz_1e21_V_per_m2": 0.26, "asymmetry": 0.54, "Vzz_axis": "at 14° to its shortest bond (to Si)", "isotope": "43Ca", "quadrupole_coupling_size_MHz": 0.255, "highest_NQR_line_MHz": 0.053}, "Ru": {"Vzz_1e21_V_per_m2": 4.41, "asymmetry": 0.3, "isotope": "101Ru", "quadrupole_coupling_size_MHz": 49.1, "highest_NQR_line_MHz": 14.5}, "Si1": {"Vzz_1e21_V_per_m2": -2.66, "asymmetry": 0.59}, "Si2": {"Vzz_1e21_V_per_m2": -1.91, "asymmetry": 0.96}}}, "ground_state": {"method": "r²SCAN", "program": "dft", "energy_above_hull_meV_per_atom": 0, "magnetic_order": "none"}, "notes_on_the_results": {"notes": ["At Ru, Si1 and Si2, a coarser mesh of k-points may change the gradient by up to a quarter, or by 0.04 × 10²¹ V/m² where it is small.", "Where the asymmetry is near 1, Vzz's sign and axis say little."]}, "run_times": {"this_property": ["r²SCAN single point with electric field gradients, 2 runs (8 atoms): 11 s (1,260 k-points) and 24 s (2,816 k-points) on 16 vCPUs (AMD EPYC)."]}}